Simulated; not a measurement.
{"series": "Guests on Sc's site in Sc2O3 (Ia-3)", "what_changes": "the guest", "about": "These values are gathered from the members' own records, and the series may have further members that aren't given here. A pair of members is compared in the methods that have both. The methods disagree on it if two put it in opposite orders, each by more than any stated margin, and it's otherwise too close to tell if one is within that margin. Signs are counted likewise. A percentage is null where the mean size is within the margin. Agreement between methods doesn't show that they're right.", "quantities": [{"quantity": "the donor level, at which it stops being positive, in eV below the conduction-band bottom", "methods_and_checks": ["Each member is one guest atom in a supercell at one k-point, corrected for the cell's size, and usually by a larger cell in r²SCAN, which in narrow gaps has four. With VASP its structures were searched for in PBEsol and relaxed in r²SCAN, with rVV10 where that is named. The hybrids HSE06 and DD-RSH-CAM, in our DFT code, start mainly from those and from each other's, and r²SCAN's levels are set against HSE06's band edges, so the three aren't independent. Spin–orbit coupling is left out. Where an element has several sites, members may be on different ones. A value that isn't settled is left out, and the members' own records have further doubts. On 104 measured levels r²SCAN was 14% of the gap off on average, which passed our mark. It missed on 3d metals on a site and in Ge. On 105 measured levels HSE06 was 13% of the gap off on average, which passed our mark. It missed on 3d metals on a site, on interstitials and in Ge. On 98 measured levels DD-RSH-CAM was 16% of the gap off on average, which passed our mark. It missed on 3d metals on a site, on interstitials, in Ge, on single acceptors, on interstitial hydrogen and on 3d metals. The tests of the method as it's run here weren't blind: the calculation, and our rules for which values count, were refined after results on those cases had been seen, though nothing was fitted to them. In earlier blind tests against measurement, all three passed our mark on hydrogen and missed it on single donors, and r²SCAN passed it on 3d metals and missed it on single acceptors. A level in the gap is never negative, so the tally of signs says nothing here."], "members": [{"member": "Li", "note": "It is (+2/−2) in HSE06. It is (+2/−1) in DD-RSH-CAM. It isn't settled in r²SCAN.", "HSE06": 4.55, "DD-RSH-CAM": 5.3}, {"member": "Be", "note": "It is (+1/−1) in HSE06 and DD-RSH-CAM. It isn't settled in r²SCAN.", "HSE06": 4.27, "DD-RSH-CAM": 4.93}, {"member": "B", "note": "It is (+2/0) in HSE06. It rests on a trapped carrier's orbital in r²SCAN.", "r²SCAN": 4.44, "HSE06": 4.54, "DD-RSH-CAM": 5.17}, {"member": "C", "note": "It is (+1/−1) in each method. It was also given starting structures that our other runs suggested, which other members may have lacked.", "r²SCAN": 2.01, "HSE06": 1.8, "DD-RSH-CAM": 2.44}, {"member": "Na", "note": "It is (+2/0) in r²SCAN and DD-RSH-CAM.", "r²SCAN": 5.18, "HSE06": 5.1, "DD-RSH-CAM": 5.65}, {"member": "Mg", "note": "It is (+1/−1) in HSE06 and DD-RSH-CAM. It isn't settled in r²SCAN.", "HSE06": 4.66, "DD-RSH-CAM": 5.36}, {"member": "Al", "note": "It is (+2/0) in HSE06 and DD-RSH-CAM. It rests on a trapped carrier's orbital in r²SCAN.", "r²SCAN": 5.02, "HSE06": 5.05, "DD-RSH-CAM": 5.75}, {"member": "Si", "note": "It is (+1/−1) in each method.", "r²SCAN": 0.75, "HSE06": 0.68, "DD-RSH-CAM": 1.35}, {"member": "P", "note": "It is (+2/0) in each method.", "r²SCAN": 2.17, "HSE06": 2.16, "DD-RSH-CAM": 2.95}, {"member": "K", "note": "None is counted, though there may be one, in r²SCAN.", "HSE06": 5.07, "DD-RSH-CAM": 5.62}, {"member": "Ca", "note": "It is (+1/−1) in HSE06 and DD-RSH-CAM. It isn't settled in r²SCAN.", "HSE06": 4.8, "DD-RSH-CAM": 5.51}, {"member": "Ti", "r²SCAN": 1.75, "HSE06": 2.0, "DD-RSH-CAM": 3.02}, {"member": "V", "r²SCAN": 2.88, "HSE06": 3.11, "DD-RSH-CAM": 4.44}, {"member": "Cr", "r²SCAN": 3.95, "HSE06": 4.32, "DD-RSH-CAM": 5.8}, {"member": "Mn", "note": "It isn't settled in HSE06 and DD-RSH-CAM.", "r²SCAN": 3.03}, {"member": "Fe", "note": "It isn't settled in DD-RSH-CAM. It has no larger supercell.", "r²SCAN": 4.27, "HSE06": 4.78}, {"member": "Co", "r²SCAN": 4.13, "HSE06": 4.67, "DD-RSH-CAM": 5.91}, {"member": "Ni", "note": "It is (+2/0) in DD-RSH-CAM.", "r²SCAN": 3.98, "HSE06": 4.48, "DD-RSH-CAM": 6.1}, {"member": "Cu", "note": "It isn't settled in HSE06 and DD-RSH-CAM. It was also given starting structures that our other runs suggested, which other members may have lacked.", "r²SCAN": 4.87}, {"member": "Zn", "note": "It is (+1/−1) in HSE06 and DD-RSH-CAM. It isn't settled in r²SCAN.", "HSE06": 4.74, "DD-RSH-CAM": 5.46}, {"member": "Ga", "note": "None was found in r²SCAN. None is counted, though there may be one, in HSE06. It isn't settled in DD-RSH-CAM."}, {"member": "Ge", "note": "It is (+1/−1) in each method.", "r²SCAN": 1.56, "HSE06": 1.51, "DD-RSH-CAM": 2.07}, {"member": "As", "note": "It is (+2/0) in each method.", "r²SCAN": 2.77, "HSE06": 2.71, "DD-RSH-CAM": 3.35}, {"member": "Sr", "note": "It is (+1/−1) in HSE06 and DD-RSH-CAM. It isn't settled in r²SCAN.", "HSE06": 4.76, "DD-RSH-CAM": 5.46}, {"member": "Y", "note": "None was found in r²SCAN. None is counted, though there may be one, in HSE06. It isn't settled in DD-RSH-CAM."}, {"member": "Zr", "note": "It rests on a trapped carrier's orbital in r²SCAN.", "r²SCAN": 0.78, "HSE06": 0.63, "DD-RSH-CAM": 1.31}, {"member": "Nb", "r²SCAN": 1.25, "HSE06": 1.25, "DD-RSH-CAM": 2.03}, {"member": "Mo", "r²SCAN": 2.46, "HSE06": 2.5, "DD-RSH-CAM": 3.45}, {"member": "Ru", "note": "It has no larger supercell. It was also given starting structures that our other runs suggested, which other members may have lacked.", "r²SCAN": 2.78, "HSE06": 2.91, "DD-RSH-CAM": 3.77}, {"member": "Rh", "note": "It has no larger supercell.", "r²SCAN": 3.89, "HSE06": 4.05, "DD-RSH-CAM": 5.02}, {"member": "Pd", "r²SCAN": 3.18, "HSE06": 3.33, "DD-RSH-CAM": 4.36}, {"member": "Ag", "r²SCAN": 4.38, "HSE06": 4.59, "DD-RSH-CAM": 5.75}, {"member": "In", "note": "None was found in r²SCAN. It isn't settled in HSE06 and DD-RSH-CAM."}, {"member": "Sn", "note": "It is (+1/−1) in each method.", "r²SCAN": 1.35, "HSE06": 1.29, "DD-RSH-CAM": 1.87}, {"member": "Sb", "note": "It is (+2/0) in each method.", "r²SCAN": 2.29, "HSE06": 2.23, "DD-RSH-CAM": 2.81}, {"member": "Ba", "note": "It is (+1/−1) in HSE06 and DD-RSH-CAM. It isn't settled in r²SCAN.", "HSE06": 4.52, "DD-RSH-CAM": 5.2}, {"member": "La", "note": "It is (+2/0) in HSE06 and DD-RSH-CAM. It rests on a trapped carrier's orbital in r²SCAN.", "r²SCAN": 5.01, "HSE06": 5.04, "DD-RSH-CAM": 5.74}, {"member": "Ce", "r²SCAN": 2.16, "HSE06": 2.38, "DD-RSH-CAM": 3.04}, {"member": "Gd", "note": "None is counted, though there may be one, in each method. Its 4f electrons are held in the core."}, {"member": "Er", "note": "None was found in r²SCAN. None is counted, though there may be one, in HSE06. It isn't settled in DD-RSH-CAM. Its 4f electrons are held in the core."}, {"member": "Ta", "r²SCAN": 1.05, "HSE06": 0.9, "DD-RSH-CAM": 1.51}, {"member": "W", "r²SCAN": 1.8, "HSE06": 1.68, "DD-RSH-CAM": 2.56}, {"member": "Re", "r²SCAN": 1.46, "HSE06": 1.3, "DD-RSH-CAM": 1.97}, {"member": "Ir", "r²SCAN": 3.32, "HSE06": 3.29, "DD-RSH-CAM": 4.18}, {"member": "Pt", "r²SCAN": 2.99, "HSE06": 3.0, "DD-RSH-CAM": 3.97}, {"member": "Au", "note": "It rests on a trapped carrier's orbital in r²SCAN.", "r²SCAN": 4.15, "HSE06": 4.47, "DD-RSH-CAM": 5.38}, {"member": "Pb", "note": "It is (+1/−1) in each method.", "r²SCAN": 2.84, "HSE06": 2.76, "DD-RSH-CAM": 3.38}, {"member": "Bi", "note": "It is (+2/0) in each method.", "r²SCAN": 3.79, "HSE06": 3.65, "DD-RSH-CAM": 4.29}], "agreement": {"margin": 0.05, "all methods": {"on_each_member's_sign": {"agree": 41, "disagree": 0}, "on_each_pair's_order": {"agree": 717, "disagree": 64, "too_close_to_tell": 31}}, "DD-RSH-CAM against HSE06": {"on_each_member's_sign": {"agree": 40, "disagree": 0}, "on_each_pair's_order": {"agree": 699, "disagree": 50, "too_close_to_tell": 31}, "mean_difference": 0.812, "mean_absolute_difference_as_percent_of_the_mean_size": 24.8, "mean_absolute_difference_in_changes_between_members_as_percent_of_their_mean_size": 16.0}, "r²SCAN against HSE06": {"on_each_member's_sign": {"agree": 33, "disagree": 0}, "on_each_pair's_order": {"agree": 504, "disagree": 8, "too_close_to_tell": 16}, "mean_difference": -0.0718, "mean_absolute_difference_as_percent_of_the_mean_size": 5.3, "mean_absolute_difference_in_changes_between_members_as_percent_of_their_mean_size": 13.8}}}, {"quantity": "the acceptor level, at which it turns negative, in eV above the valence-band top", "methods_and_checks": ["Each member is one guest atom in a supercell at one k-point, corrected for the cell's size, and usually by a larger cell in r²SCAN, which in narrow gaps has four. With VASP its structures were searched for in PBEsol and relaxed in r²SCAN, with rVV10 where that is named. The hybrids HSE06 and DD-RSH-CAM, in our DFT code, start mainly from those and from each other's, and r²SCAN's levels are set against HSE06's band edges, so the three aren't independent. Spin–orbit coupling is left out. Where an element has several sites, members may be on different ones. A value that isn't settled is left out, and the members' own records have further doubts. On 104 measured levels r²SCAN was 14% of the gap off on average, which passed our mark. It missed on 3d metals on a site and in Ge. On 105 measured levels HSE06 was 13% of the gap off on average, which passed our mark. It missed on 3d metals on a site, on interstitials and in Ge. On 98 measured levels DD-RSH-CAM was 16% of the gap off on average, which passed our mark. It missed on 3d metals on a site, on interstitials, in Ge, on single acceptors, on interstitial hydrogen and on 3d metals. The tests of the method as it's run here weren't blind: the calculation, and our rules for which values count, were refined after results on those cases had been seen, though nothing was fitted to them. In earlier blind tests against measurement, all three passed our mark on hydrogen and missed it on single donors, and r²SCAN passed it on 3d metals and missed it on single acceptors. A level in the gap is never negative, so the tally of signs says nothing here."], "members": [{"member": "Li", "note": "It is (+2/−2) in HSE06. It is (+2/−1) in DD-RSH-CAM. It isn't settled in r²SCAN.", "HSE06": 1.16, "DD-RSH-CAM": 1.98}, {"member": "Be", "note": "It is (+1/−1) in HSE06 and DD-RSH-CAM. It rests on a trapped carrier's orbital in r²SCAN.", "r²SCAN": 1.46, "HSE06": 1.45, "DD-RSH-CAM": 2.34}, {"member": "B", "note": "It is (0/−2) in each method.", "r²SCAN": 4.99, "HSE06": 5.12, "DD-RSH-CAM": 6.03}, {"member": "C", "note": "It is (+1/−1) in each method. It was also given starting structures that our other runs suggested, which other members may have lacked.", "r²SCAN": 3.68, "HSE06": 3.91, "DD-RSH-CAM": 4.83}, {"member": "Na", "note": "It is (0/−2) in HSE06. It isn't settled in r²SCAN.", "HSE06": 1.2, "DD-RSH-CAM": 2.05}, {"member": "Mg", "note": "It is (+1/−1) in HSE06 and DD-RSH-CAM. It rests on a trapped carrier's orbital in r²SCAN.", "r²SCAN": 1.06, "HSE06": 1.05, "DD-RSH-CAM": 1.91}, {"member": "Al", "note": "None is counted, though there may be one, in each method."}, {"member": "Si", "note": "It is (+1/−1) in each method.", "r²SCAN": 4.95, "HSE06": 5.04, "DD-RSH-CAM": 5.93}, {"member": "P", "note": "None is counted, though there may be one, in each method."}, {"member": "K", "note": "It isn't settled in r²SCAN.", "HSE06": 0.95, "DD-RSH-CAM": 2.0}, {"member": "Ca", "note": "It is (+1/−1) in HSE06 and DD-RSH-CAM. It rests on a trapped carrier's orbital in r²SCAN.", "r²SCAN": 0.89, "HSE06": 0.92, "DD-RSH-CAM": 1.77}, {"member": "Ti", "r²SCAN": 5.21, "HSE06": 5.38, "DD-RSH-CAM": 6.29}, {"member": "V", "r²SCAN": 4.42, "HSE06": 4.49, "DD-RSH-CAM": 5.31}, {"member": "Cr", "r²SCAN": 4.97, "HSE06": 4.73, "DD-RSH-CAM": 5.4}, {"member": "Mn", "note": "It isn't settled in HSE06 and DD-RSH-CAM.", "r²SCAN": 3.28}, {"member": "Fe", "note": "It isn't settled in DD-RSH-CAM. It has no larger supercell.", "r²SCAN": 3.64, "HSE06": 3.44}, {"member": "Co", "r²SCAN": 2.63, "HSE06": 2.14, "DD-RSH-CAM": 2.97}, {"member": "Ni", "r²SCAN": 1.96, "HSE06": 1.51, "DD-RSH-CAM": 2.02}, {"member": "Cu", "note": "It was also given starting structures that our other runs suggested, which other members may have lacked.", "r²SCAN": 2.28, "HSE06": 1.77, "DD-RSH-CAM": 2.13}, {"member": "Zn", "note": "It is (+1/−1) in HSE06 and DD-RSH-CAM. It rests on a trapped carrier's orbital in r²SCAN.", "r²SCAN": 1.23, "HSE06": 0.97, "DD-RSH-CAM": 1.82}, {"member": "Ga", "note": "It is (0/−2) in each method.", "r²SCAN": 5.29, "HSE06": 5.33, "DD-RSH-CAM": 6.32}, {"member": "Ge", "note": "It is (+1/−1) in each method.", "r²SCAN": 4.14, "HSE06": 4.2, "DD-RSH-CAM": 5.21}, {"member": "As", "note": "None is counted, though there may be one, in each method."}, {"member": "Sr", "note": "It is (+1/−1) in HSE06 and DD-RSH-CAM. It rests on a trapped carrier's orbital in r²SCAN.", "r²SCAN": 0.98, "HSE06": 0.95, "DD-RSH-CAM": 1.82}, {"member": "Y", "note": "None was found in r²SCAN. None is counted, though there may be one, in HSE06. It isn't settled in DD-RSH-CAM."}, {"member": "Zr", "note": "It isn't settled in r²SCAN.", "HSE06": 5.26, "DD-RSH-CAM": 6.26}, {"member": "Nb", "r²SCAN": 4.87, "HSE06": 5.03, "DD-RSH-CAM": 5.9}, {"member": "Mo", "r²SCAN": 5.26, "HSE06": 5.49, "DD-RSH-CAM": 6.53}, {"member": "Ru", "note": "It has no larger supercell. It was also given starting structures that our other runs suggested, which other members may have lacked.", "r²SCAN": 3.69, "HSE06": 3.76, "DD-RSH-CAM": 4.6}, {"member": "Rh", "note": "It has no larger supercell.", "r²SCAN": 4.1, "HSE06": 4.05, "DD-RSH-CAM": 4.71}, {"member": "Pd", "r²SCAN": 2.83, "HSE06": 2.69, "DD-RSH-CAM": 3.09}, {"member": "Ag", "r²SCAN": 2.12, "HSE06": 1.88, "DD-RSH-CAM": 2.54}, {"member": "In", "note": "It is (0/−2) in each method.", "r²SCAN": 5.18, "HSE06": 5.28, "DD-RSH-CAM": 6.25}, {"member": "Sn", "note": "It is (+1/−1) in each method.", "r²SCAN": 4.34, "HSE06": 4.43, "DD-RSH-CAM": 5.4}, {"member": "Sb", "note": "None is counted, though there may be one, in each method."}, {"member": "Ba", "note": "It is (+1/−1) in HSE06 and DD-RSH-CAM. It rests on a trapped carrier's orbital in r²SCAN.", "r²SCAN": 1.16, "HSE06": 1.2, "DD-RSH-CAM": 2.08}, {"member": "La", "note": "None is counted, though there may be one, in each method."}, {"member": "Ce", "note": "None was found in each method."}, {"member": "Gd", "note": "None is counted, though there may be one, in each method. Its 4f electrons are held in the core."}, {"member": "Er", "note": "None was found in r²SCAN. None is counted, though there may be one, in HSE06. It isn't settled in DD-RSH-CAM. Its 4f electrons are held in the core."}, {"member": "Ta", "r²SCAN": 4.98, "HSE06": 5.1, "DD-RSH-CAM": 6.01}, {"member": "W", "r²SCAN": 5.19, "HSE06": 5.47, "DD-RSH-CAM": 6.52}, {"member": "Re", "r²SCAN": 5.02, "HSE06": 5.25, "DD-RSH-CAM": 6.23}, {"member": "Ir", "note": "It is (0/−3) in r²SCAN.", "r²SCAN": 4.73, "HSE06": 4.86, "DD-RSH-CAM": 5.61}, {"member": "Pt", "r²SCAN": 2.93, "HSE06": 2.86, "DD-RSH-CAM": 3.65}, {"member": "Au", "note": "It is (0/−2) in r²SCAN.", "r²SCAN": 3.09, "HSE06": 3.14, "DD-RSH-CAM": 3.75}, {"member": "Pb", "note": "It is (+1/−1) in each method.", "r²SCAN": 2.85, "HSE06": 2.96, "DD-RSH-CAM": 3.9}, {"member": "Bi", "note": "It is (0/−2) in each method.", "r²SCAN": 4.88, "HSE06": 4.94, "DD-RSH-CAM": 5.84}], "agreement": {"margin": 0.05, "all methods": {"on_each_member's_sign": {"agree": 38, "disagree": 0}, "on_each_pair's_order": {"agree": 640, "disagree": 15, "too_close_to_tell": 44}}, "DD-RSH-CAM against HSE06": {"on_each_member's_sign": {"agree": 37, "disagree": 0}, "on_each_pair's_order": {"agree": 633, "disagree": 7, "too_close_to_tell": 26}, "mean_difference": 0.84, "mean_absolute_difference_as_percent_of_the_mean_size": 24.7, "mean_absolute_difference_in_changes_between_members_as_percent_of_their_mean_size": 8.9}, "r²SCAN against HSE06": {"on_each_member's_sign": {"agree": 34, "disagree": 0}, "on_each_pair's_order": {"agree": 525, "disagree": 8, "too_close_to_tell": 28}, "mean_difference": 0.00618, "mean_absolute_difference_as_percent_of_the_mean_size": 4.3, "mean_absolute_difference_in_changes_between_members_as_percent_of_their_mean_size": 11.8}}}, {"quantity": "formation energy from the elements at 0 K, with the Fermi level in mid-gap, in eV", "methods_and_checks": ["The guest comes from its element at 0 K, and any atom that it replaces returns to its own, so no compound limits their chemical potentials. The Fermi level is in the middle of HSE06's gap, and each method has its own lowest charge there. The elements have r²SCAN's structures and magnetic orders in each method, but for weak moments and moves worth under 0.05 eV, and any change that r²SCAN found in a larger supercell is added in each. Unless it's noted otherwise, the r²SCAN and rev-vdW-DF2 values are VASP's, shifted by our DFT code's difference from it on single points in r²SCAN. The HSE06 value comes from the same code and supercells as its levels, with no dispersion forces. The rev-vdW-DF2 value comes from single points in VASP on r²SCAN's structures and spins, at each charge within 0.5 eV of the lowest in r²SCAN. HSE06's and rev-vdW-DF2's formation energies haven't been checked against measurements."], "members": [{"member": "Li", "note": "HSE06's value rests on elemental Sc, and a hybrid is poorly suited to a metal with partly filled d bands.", "r²SCAN": 5.68, "HSE06": 5.94, "rev-vdW-DF2": 5.1}, {"member": "Be", "note": "HSE06's value rests on elemental Sc, and a hybrid is poorly suited to a metal with partly filled d bands.", "r²SCAN": 4.89, "HSE06": 5.07, "rev-vdW-DF2": 4.48}, {"member": "B", "note": "HSE06's value rests on elemental Sc, and a hybrid is poorly suited to a metal with partly filled d bands.", "r²SCAN": 5.2, "HSE06": 5.14, "rev-vdW-DF2": 4.96}, {"member": "C", "note": "HSE06's value rests on elemental Sc, and a hybrid is poorly suited to a metal with partly filled d bands. It was also given starting structures that our other runs suggested, which other members may have lacked.", "r²SCAN": 9.05, "HSE06": 8.71, "rev-vdW-DF2": 8.69}, {"member": "Na", "note": "HSE06's value rests on elemental Sc, and a hybrid is poorly suited to a metal with partly filled d bands.", "r²SCAN": 6.06, "HSE06": 6.41, "rev-vdW-DF2": 5.64}, {"member": "Mg", "note": "HSE06's value rests on elemental Sc, and a hybrid is poorly suited to a metal with partly filled d bands.", "r²SCAN": 3.22, "HSE06": 3.49, "rev-vdW-DF2": 2.93}, {"member": "Al", "note": "HSE06's value rests on elemental Sc, and a hybrid is poorly suited to a metal with partly filled d bands.", "r²SCAN": 2.02, "HSE06": 2.17, "rev-vdW-DF2": 1.93}, {"member": "Si", "note": "HSE06's value rests on elemental Sc, and a hybrid is poorly suited to a metal with partly filled d bands.", "r²SCAN": 3.29, "HSE06": 3.22, "rev-vdW-DF2": 3.32}, {"member": "P", "note": "HSE06's value rests on elemental Sc, and a hybrid is poorly suited to a metal with partly filled d bands.", "r²SCAN": 6.07, "HSE06": 5.77, "rev-vdW-DF2": 6.07}, {"member": "K", "note": "HSE06's value rests on elemental Sc, and a hybrid is poorly suited to a metal with partly filled d bands.", "r²SCAN": 7.36, "HSE06": 7.75, "rev-vdW-DF2": 6.72}, {"member": "Ca", "note": "HSE06's value rests on elemental Sc, and a hybrid is poorly suited to a metal with partly filled d bands.", "r²SCAN": 2.54, "HSE06": 2.85, "rev-vdW-DF2": 2.17}, {"member": "Ti", "note": "HSE06's value rests on elemental Sc and Ti, and a hybrid is poorly suited to a metal with partly filled d bands.", "r²SCAN": 0.79, "HSE06": 0.74, "rev-vdW-DF2": 0.95}, {"member": "V", "note": "The charge in mid-gap is 0 in r²SCAN, 0 in HSE06, +1 in rev-vdW-DF2. HSE06's value rests on elemental Sc and V, and a hybrid is poorly suited to a metal with partly filled d bands.", "r²SCAN": 3.24, "HSE06": 2.56, "rev-vdW-DF2": 3.6}, {"member": "Cr", "note": "HSE06's value rests on elemental Cr and Sc, and a hybrid is poorly suited to a magnetic metal.", "r²SCAN": 3.76, "HSE06": 3.63, "rev-vdW-DF2": 4.27}, {"member": "Mn", "r²SCAN": 4.69, "rev-vdW-DF2": 5.15}, {"member": "Fe", "note": "HSE06's value rests on elemental Fe and Sc, and a hybrid is poorly suited to a magnetic metal. It has no larger supercell.", "r²SCAN": 5.83, "HSE06": 5.27, "rev-vdW-DF2": 6.32}, {"member": "Co", "note": "The charge in mid-gap is −1 in r²SCAN, −1 in HSE06, 0 in rev-vdW-DF2. HSE06's value rests on elemental Co and Sc, and a hybrid is poorly suited to a magnetic metal.", "r²SCAN": 6.9, "HSE06": 5.91, "rev-vdW-DF2": 7.21}, {"member": "Ni", "note": "HSE06's value rests on elemental Ni and Sc, and a hybrid is poorly suited to a magnetic metal.", "r²SCAN": 6.94, "HSE06": 6.27, "rev-vdW-DF2": 7.42}, {"member": "Cu", "note": "HSE06's value rests on elemental Sc, and a hybrid is poorly suited to a metal with partly filled d bands. It was also given starting structures that our other runs suggested, which other members may have lacked.", "r²SCAN": 8.26, "HSE06": 8.11, "rev-vdW-DF2": 8.12}, {"member": "Zn", "note": "HSE06's value rests on elemental Sc, and a hybrid is poorly suited to a metal with partly filled d bands.", "r²SCAN": 6.15, "HSE06": 6.27, "rev-vdW-DF2": 5.93}, {"member": "Ga", "note": "HSE06's value rests on elemental Sc, and a hybrid is poorly suited to a metal with partly filled d bands.", "r²SCAN": 4.87, "HSE06": 4.95, "rev-vdW-DF2": 4.82}, {"member": "Ge", "note": "HSE06's value rests on elemental Sc, and a hybrid is poorly suited to a metal with partly filled d bands.", "r²SCAN": 5.65, "HSE06": 5.58, "rev-vdW-DF2": 5.64}, {"member": "As", "note": "The charge in mid-gap is +2 in r²SCAN, +2 in HSE06, 0 in rev-vdW-DF2. HSE06's value rests on elemental Sc, and a hybrid is poorly suited to a metal with partly filled d bands.", "r²SCAN": 7.74, "HSE06": 7.47, "rev-vdW-DF2": 7.11}, {"member": "Sr", "note": "HSE06's value rests on elemental Sc, and a hybrid is poorly suited to a metal with partly filled d bands.", "r²SCAN": 3.66, "HSE06": 3.92, "rev-vdW-DF2": 3.27}, {"member": "Y", "note": "HSE06's value rests on elemental Sc and Y, and a hybrid is poorly suited to a metal with partly filled d bands.", "r²SCAN": 0.33, "HSE06": 0.38, "rev-vdW-DF2": 0.3}, {"member": "Zr", "note": "HSE06's value rests on elemental Sc and Zr, and a hybrid is poorly suited to a metal with partly filled d bands.", "r²SCAN": -0.22, "HSE06": -0.25, "rev-vdW-DF2": -0.01}, {"member": "Nb", "note": "HSE06's value rests on elemental Nb and Sc, and a hybrid is poorly suited to a metal with partly filled d bands.", "r²SCAN": 1.95, "HSE06": 1.86, "rev-vdW-DF2": 2.19}, {"member": "Mo", "note": "HSE06's value rests on elemental Mo and Sc, and a hybrid is poorly suited to a metal with partly filled d bands.", "r²SCAN": 5.06, "HSE06": 4.95, "rev-vdW-DF2": 5.35}, {"member": "Ru", "note": "The charge in mid-gap is +1 in r²SCAN, 0 in HSE06, 0 in rev-vdW-DF2. HSE06's value rests on elemental Ru and Sc, and a hybrid is poorly suited to a metal with partly filled d bands. It has no larger supercell. It was also given starting structures that our other runs suggested, which other members may have lacked.", "r²SCAN": 7.69, "HSE06": 7.34, "rev-vdW-DF2": 7.87}, {"member": "Rh", "note": "HSE06's value rests on elemental Rh and Sc, and a hybrid is poorly suited to a metal with partly filled d bands. It has no larger supercell.", "r²SCAN": 7.64, "HSE06": 7.23, "rev-vdW-DF2": 7.61}, {"member": "Pd", "note": "The charge in mid-gap is −1 in r²SCAN, −1 in HSE06, 0 in rev-vdW-DF2. HSE06's value rests on elemental Pd and Sc, and a hybrid is poorly suited to a metal with partly filled d bands.", "r²SCAN": 9.0, "HSE06": 8.88, "rev-vdW-DF2": 8.86}, {"member": "Ag", "note": "HSE06's value rests on elemental Sc, and a hybrid is poorly suited to a metal with partly filled d bands.", "r²SCAN": 9.48, "HSE06": 9.68, "rev-vdW-DF2": 8.95}, {"member": "Cd", "note": "HSE06's value rests on elemental Sc, and a hybrid is poorly suited to a metal with partly filled d bands.", "r²SCAN": 6.75, "HSE06": 7.04, "rev-vdW-DF2": 6.56}, {"member": "In", "note": "HSE06's value rests on elemental Sc, and a hybrid is poorly suited to a metal with partly filled d bands.", "r²SCAN": 5.26, "HSE06": 5.52, "rev-vdW-DF2": 5.38}, {"member": "Sn", "note": "HSE06's value rests on elemental Sc, and a hybrid is poorly suited to a metal with partly filled d bands.", "r²SCAN": 5.28, "HSE06": 5.35, "rev-vdW-DF2": 5.37}, {"member": "Sb", "note": "HSE06's value rests on elemental Sc, and a hybrid is poorly suited to a metal with partly filled d bands.", "r²SCAN": 6.5, "HSE06": 6.41, "rev-vdW-DF2": 6.81}, {"member": "Ba", "note": "HSE06's value rests on elemental Sc, and a hybrid is poorly suited to a metal with partly filled d bands.", "r²SCAN": 5.23, "HSE06": 5.53, "rev-vdW-DF2": 4.7}, {"member": "La", "note": "HSE06's value rests on elemental La and Sc, and a hybrid is poorly suited to a metal with partly filled d bands.", "r²SCAN": 1.78, "HSE06": 1.85, "rev-vdW-DF2": 1.67}, {"member": "Ce", "note": "HSE06's value rests on elemental Ce and Sc, and a hybrid is poorly suited to a metal with partly filled d bands.", "r²SCAN": 0.81, "HSE06": 0.34, "rev-vdW-DF2": 0.97}, {"member": "Gd", "note": "HSE06's value rests on elemental Sc, and a hybrid is poorly suited to a metal with partly filled d bands. The shift of VASP's values is 0.32 eV upwards. The 4f electrons of Gd are held in the core, in the metal too, which may move all these values alike by some tenths of an eV. Its 4f electrons are held in the core.", "r²SCAN": 0.85, "HSE06": 0.97, "rev-vdW-DF2": 0.9}, {"member": "Er", "note": "HSE06's value rests on elemental Sc, and a hybrid is poorly suited to a metal with partly filled d bands. The shift of VASP's values is 0.41 eV upwards. The 4f electrons of Er are held in the core, in the metal too, which may move all these values alike by some tenths of an eV. Its 4f electrons are held in the core.", "r²SCAN": 0.38, "HSE06": 0.54, "rev-vdW-DF2": 0.47}, {"member": "Hf", "note": "HSE06's value rests on elemental Hf and Sc, and a hybrid is poorly suited to a metal with partly filled d bands. The shift of VASP's values is 0.30 eV upwards.", "r²SCAN": -0.58, "HSE06": -0.54, "rev-vdW-DF2": -0.27}, {"member": "Ta", "note": "HSE06's value rests on elemental Sc and Ta, and a hybrid is poorly suited to a metal with partly filled d bands.", "r²SCAN": 1.05, "HSE06": 0.96, "rev-vdW-DF2": 1.38}, {"member": "W", "note": "HSE06's value rests on elemental Sc and W, and a hybrid is poorly suited to a metal with partly filled d bands. The shift of VASP's values is 0.22 eV downwards.", "r²SCAN": 4.79, "HSE06": 4.82, "rev-vdW-DF2": 4.97}, {"member": "Re", "note": "HSE06's value rests on elemental Re and Sc, and a hybrid is poorly suited to a metal with partly filled d bands.", "r²SCAN": 6.44, "HSE06": 6.23, "rev-vdW-DF2": 6.81}, {"member": "Ir", "note": "HSE06's value rests on elemental Ir and Sc, and a hybrid is poorly suited to a metal with partly filled d bands.", "r²SCAN": 8.4, "HSE06": 8.09, "rev-vdW-DF2": 8.31}, {"member": "Pt", "note": "The charge in mid-gap is 0 in r²SCAN, 0 in HSE06, −1 in rev-vdW-DF2. HSE06's value rests on elemental Pt and Sc, and a hybrid is poorly suited to a metal with partly filled d bands.", "r²SCAN": 9.59, "HSE06": 9.48, "rev-vdW-DF2": 9.35}, {"member": "Au", "note": "HSE06's value rests on elemental Sc, and a hybrid is poorly suited to a metal with partly filled d bands.", "r²SCAN": 10.22, "HSE06": 10.42, "rev-vdW-DF2": 9.87}, {"member": "Pb", "note": "The charge in mid-gap is +1 in r²SCAN, +1 in HSE06, −1 in rev-vdW-DF2. HSE06's value rests on elemental Sc, and a hybrid is poorly suited to a metal with partly filled d bands.", "r²SCAN": 8.13, "HSE06": 8.3, "rev-vdW-DF2": 7.6}, {"member": "Bi", "note": "HSE06's value rests on elemental Sc, and a hybrid is poorly suited to a metal with partly filled d bands.", "r²SCAN": 7.49, "HSE06": 7.68, "rev-vdW-DF2": 7.0}], "agreement": {"margin": 0.1, "all methods": {"on_each_member's_sign": {"agree": 49, "disagree": 0, "too_close_to_tell": 1}, "on_each_pair's_order": {"agree": 1120, "disagree": 65, "too_close_to_tell": 40}}, "rev-vdW-DF2 against r²SCAN": {"on_each_member's_sign": {"agree": 49, "disagree": 0, "too_close_to_tell": 1}, "on_each_pair's_order": {"agree": 1161, "disagree": 23, "too_close_to_tell": 41}, "mean_difference": -0.0474, "mean_absolute_difference_as_percent_of_the_mean_size": 5.4, "mean_absolute_difference_in_changes_between_members_as_percent_of_their_mean_size": 11.6}, "HSE06 against r²SCAN": {"on_each_member's_sign": {"agree": 49, "disagree": 0}, "on_each_pair's_order": {"agree": 1107, "disagree": 26, "too_close_to_tell": 43}, "mean_difference": -0.0451, "mean_absolute_difference_as_percent_of_the_mean_size": 4.5, "mean_absolute_difference_in_changes_between_members_as_percent_of_their_mean_size": 9.8}}}, {"quantity": "its charge with the Fermi level in mid-gap", "methods_and_checks": ["Each member is one guest atom in a supercell at one k-point, corrected for the cell's size, and usually by a larger cell in r²SCAN, which in narrow gaps has four. With VASP its structures were searched for in PBEsol and relaxed in r²SCAN, with rVV10 where that is named. The hybrids HSE06 and DD-RSH-CAM, in our DFT code, start mainly from those and from each other's, and r²SCAN's levels are set against HSE06's band edges, so the three aren't independent. Spin–orbit coupling is left out. Where an element has several sites, members may be on different ones. A value that isn't settled is left out, and the members' own records have further doubts. On 104 measured levels r²SCAN was 14% of the gap off on average, which passed our mark. It missed on 3d metals on a site and in Ge. On 105 measured levels HSE06 was 13% of the gap off on average, which passed our mark. It missed on 3d metals on a site, on interstitials and in Ge. On 98 measured levels DD-RSH-CAM was 16% of the gap off on average, which passed our mark. It missed on 3d metals on a site, on interstitials, in Ge, on single acceptors, on interstitial hydrogen and on 3d metals. The tests of the method as it's run here weren't blind: the calculation, and our rules for which values count, were refined after results on those cases had been seen, though nothing was fitted to them. In earlier blind tests against measurement, all three passed our mark on hydrogen and missed it on single donors, and r²SCAN passed it on 3d metals and missed it on single acceptors. In the tallies, a charge of 0 or two equal charges count as too close to tell."], "members": [{"member": "Li", "r²SCAN": -2.0, "HSE06": -2.0, "DD-RSH-CAM": -2.0}, {"member": "Be", "r²SCAN": -1.0, "HSE06": -1.0, "DD-RSH-CAM": -1.0}, {"member": "B", "r²SCAN": 0.0, "HSE06": 0.0, "DD-RSH-CAM": 0.0}, {"member": "C", "note": "It was also given starting structures that our other runs suggested, which other members may have lacked.", "r²SCAN": 1.0, "HSE06": 1.0, "DD-RSH-CAM": 1.0}, {"member": "Na", "r²SCAN": -2.0, "HSE06": -2.0, "DD-RSH-CAM": -2.0}, {"member": "Mg", "r²SCAN": -1.0, "HSE06": -1.0, "DD-RSH-CAM": -1.0}, {"member": "Al", "r²SCAN": 0.0, "HSE06": 0.0, "DD-RSH-CAM": 0.0}, {"member": "Si", "r²SCAN": 1.0, "HSE06": 1.0, "DD-RSH-CAM": 1.0}, {"member": "P", "r²SCAN": 2.0, "HSE06": 2.0, "DD-RSH-CAM": 2.0}, {"member": "K", "r²SCAN": -2.0, "HSE06": -2.0, "DD-RSH-CAM": -2.0}, {"member": "Ca", "r²SCAN": -1.0, "HSE06": -1.0, "DD-RSH-CAM": -1.0}, {"member": "Ti", "r²SCAN": 1.0, "HSE06": 1.0, "DD-RSH-CAM": 1.0}, {"member": "V", "r²SCAN": 0.0, "HSE06": 0.0}, {"member": "Cr", "r²SCAN": 0.0, "HSE06": 0.0}, {"member": "Mn", "r²SCAN": 0.0}, {"member": "Fe", "note": "It has no larger supercell.", "r²SCAN": 0.0, "HSE06": 0.0}, {"member": "Co", "r²SCAN": -1.0, "HSE06": -1.0, "DD-RSH-CAM": -1.0}, {"member": "Ni", "r²SCAN": -1.0, "HSE06": -1.0, "DD-RSH-CAM": -1.0}, {"member": "Cu", "note": "It was also given starting structures that our other runs suggested, which other members may have lacked.", "r²SCAN": -1.0, "HSE06": -1.0, "DD-RSH-CAM": -1.0}, {"member": "Zn", "r²SCAN": -1.0, "HSE06": -1.0, "DD-RSH-CAM": -1.0}, {"member": "Ga", "r²SCAN": 0.0, "HSE06": 0.0, "DD-RSH-CAM": 0.0}, {"member": "Ge", "r²SCAN": 1.0, "HSE06": 1.0, "DD-RSH-CAM": 1.0}, {"member": "As", "r²SCAN": 2.0, "HSE06": 2.0, "DD-RSH-CAM": 2.0}, {"member": "Sr", "r²SCAN": -1.0, "HSE06": -1.0, "DD-RSH-CAM": -1.0}, {"member": "Y", "r²SCAN": 0.0, "HSE06": 0.0, "DD-RSH-CAM": 0.0}, {"member": "Zr", "r²SCAN": 1.0, "HSE06": 1.0, "DD-RSH-CAM": 1.0}, {"member": "Nb", "r²SCAN": 2.0, "HSE06": 2.0, "DD-RSH-CAM": 2.0}, {"member": "Mo", "r²SCAN": 1.0, "HSE06": 1.0, "DD-RSH-CAM": 1.0}, {"member": "Ru", "note": "It has no larger supercell. It was also given starting structures that our other runs suggested, which other members may have lacked.", "r²SCAN": 1.0, "HSE06": 0.0, "DD-RSH-CAM": 0.0}, {"member": "Rh", "note": "It has no larger supercell.", "r²SCAN": 0.0, "HSE06": 0.0, "DD-RSH-CAM": 0.0}, {"member": "Pd", "r²SCAN": -1.0, "HSE06": -1.0, "DD-RSH-CAM": -1.0}, {"member": "Ag", "r²SCAN": -2.0, "HSE06": -2.0, "DD-RSH-CAM": -2.0}, {"member": "Cd", "r²SCAN": -1.0, "HSE06": -1.0, "DD-RSH-CAM": -1.0}, {"member": "In", "r²SCAN": 0.0, "HSE06": 0.0, "DD-RSH-CAM": 0.0}, {"member": "Sn", "r²SCAN": 1.0, "HSE06": 1.0, "DD-RSH-CAM": 1.0}, {"member": "Sb", "r²SCAN": 2.0, "HSE06": 2.0, "DD-RSH-CAM": 2.0}, {"member": "Ba", "r²SCAN": -1.0, "HSE06": -1.0, "DD-RSH-CAM": -1.0}, {"member": "La", "r²SCAN": 0.0, "HSE06": 0.0, "DD-RSH-CAM": 0.0}, {"member": "Ce", "r²SCAN": 1.0, "HSE06": 1.0, "DD-RSH-CAM": 1.0}, {"member": "Gd", "note": "Its 4f electrons are held in the core.", "r²SCAN": 0.0, "HSE06": 0.0, "DD-RSH-CAM": 0.0}, {"member": "Er", "note": "Its 4f electrons are held in the core.", "r²SCAN": 0.0, "HSE06": 0.0, "DD-RSH-CAM": 0.0}, {"member": "Hf", "r²SCAN": 1.0, "HSE06": 1.0, "DD-RSH-CAM": 1.0}, {"member": "Ta", "r²SCAN": 2.0, "HSE06": 2.0, "DD-RSH-CAM": 2.0}, {"member": "W", "r²SCAN": 2.0, "HSE06": 2.0, "DD-RSH-CAM": 2.0}, {"member": "Re", "r²SCAN": 1.0, "HSE06": 1.0, "DD-RSH-CAM": 1.0}, {"member": "Ir", "r²SCAN": 0.0, "HSE06": 0.0, "DD-RSH-CAM": 0.0}, {"member": "Pt", "r²SCAN": 0.0, "HSE06": 0.0, "DD-RSH-CAM": 0.0}, {"member": "Au", "r²SCAN": 0.0, "HSE06": 0.0, "DD-RSH-CAM": 0.0}, {"member": "Pb", "r²SCAN": 1.0, "HSE06": 1.0, "DD-RSH-CAM": 1.0}, {"member": "Bi", "r²SCAN": 0.0, "HSE06": 0.0, "DD-RSH-CAM": 0.0}], "agreement": {"all methods": {"on_each_member's_sign": {"agree": 32, "disagree": 0, "too_close_to_tell": 17}, "on_each_pair's_order": {"agree": 898, "disagree": 0, "too_close_to_tell": 278}}, "HSE06 against r²SCAN": {"on_each_member's_sign": {"agree": 32, "disagree": 0, "too_close_to_tell": 17}, "on_each_pair's_order": {"agree": 898, "disagree": 0, "too_close_to_tell": 278}, "mean_difference": -0.0204, "mean_absolute_difference_as_percent_of_the_mean_size": 2.3, "mean_absolute_difference_in_changes_between_members_as_percent_of_their_mean_size": 3.2}, "DD-RSH-CAM against r²SCAN": {"on_each_member's_sign": {"agree": 32, "disagree": 0, "too_close_to_tell": 14}, "on_each_pair's_order": {"agree": 802, "disagree": 0, "too_close_to_tell": 233}, "mean_difference": -0.0217, "mean_absolute_difference_as_percent_of_the_mean_size": 2.3, "mean_absolute_difference_in_changes_between_members_as_percent_of_their_mean_size": 3.3}}}, {"quantity": "the distance from the guest to its nearest atom at that charge, in Å", "methods_and_checks": ["It is VASP's, in the first supercell, after a search in PBEsol, and wasn't checked against measurement. Each functional relaxes from the last one's structure, and stops once it's predicted to gain under 8 meV more (16 in r²SCAN, after its first step), so distances may be a few hundredths of an Å off its own minimum, or still the last one's."], "members": [{"member": "Li", "r²SCAN": 2.19}, {"member": "Be", "r²SCAN": 1.6}, {"member": "B", "r²SCAN": 1.41}, {"member": "C", "note": "It was also given starting structures that our other runs suggested, which other members may have lacked.", "r²SCAN": 1.29}, {"member": "Na", "r²SCAN": 2.29}, {"member": "Mg", "r²SCAN": 2.05}, {"member": "Al", "r²SCAN": 1.97}, {"member": "Si", "r²SCAN": 1.69}, {"member": "P", "r²SCAN": 1.76}, {"member": "K", "r²SCAN": 2.45}, {"member": "Ca", "r²SCAN": 2.27}, {"member": "Ti", "r²SCAN": 1.98}, {"member": "V", "r²SCAN": 2.01}, {"member": "Cr", "r²SCAN": 2.02}, {"member": "Mn", "r²SCAN": 1.98}, {"member": "Fe", "note": "It has no larger supercell.", "r²SCAN": 2.06}, {"member": "Co", "r²SCAN": 2.14}, {"member": "Ni", "r²SCAN": 2.12}, {"member": "Cu", "note": "It was also given starting structures that our other runs suggested, which other members may have lacked.", "r²SCAN": 2.06}, {"member": "Zn", "r²SCAN": 2.14}, {"member": "Ga", "r²SCAN": 2.03}, {"member": "Ge", "r²SCAN": 1.94}, {"member": "As", "r²SCAN": 1.87}, {"member": "Sr", "r²SCAN": 2.37}, {"member": "Y", "r²SCAN": 2.17}, {"member": "Zr", "r²SCAN": 2.1}, {"member": "Nb", "r²SCAN": 1.99}, {"member": "Mo", "r²SCAN": 2.04}, {"member": "Ru", "note": "It has no larger supercell. It was also given starting structures that our other runs suggested, which other members may have lacked.", "r²SCAN": 2.02}, {"member": "Rh", "note": "It has no larger supercell.", "r²SCAN": 2.08}, {"member": "Pd", "r²SCAN": 2.23}, {"member": "Ag", "r²SCAN": 2.27}, {"member": "Cd", "r²SCAN": 2.28}, {"member": "In", "r²SCAN": 2.16}, {"member": "Sn", "r²SCAN": 2.07}, {"member": "Sb", "r²SCAN": 1.98}, {"member": "Ba", "r²SCAN": 2.45}, {"member": "La", "r²SCAN": 2.33}, {"member": "Ce", "r²SCAN": 2.22}, {"member": "Gd", "note": "Its 4f electrons are held in the core.", "r²SCAN": 2.19}, {"member": "Er", "note": "Its 4f electrons are held in the core.", "r²SCAN": 2.16}, {"member": "Hf", "r²SCAN": 2.05}, {"member": "Ta", "r²SCAN": 1.97}, {"member": "W", "r²SCAN": 1.99}, {"member": "Re", "r²SCAN": 2.05}, {"member": "Ir", "r²SCAN": 2.1}, {"member": "Pt", "r²SCAN": 2.01}, {"member": "Au", "r²SCAN": 1.97}, {"member": "Pb", "r²SCAN": 2.15}, {"member": "Bi", "r²SCAN": 2.31}]}]}